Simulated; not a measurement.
{"property": "how strain changes a hop's barrier", "host": "anatase TiO2", "formula": "TiO2", "defect": "an interstitial Be", "symbol": "Be_i", "method": "Plane-wave PAW DFT, in a supercell of 162 sites with one k-point away from Γ, Gaussian smearing of 0.01 eV and no symmetry, at 0 K and without vibrations, dispersion or spin–orbit coupling. The starts are the lowest form and the highest saddle of the lowest path for long-range travel that a search with elastic bands had found in r²SCAN, without strain and with an older build. r²SCAN relaxed the atoms to 0.005 eV/Å without strain, and to 0.01 at each strain of the series. The saddle, to twice those forces, came from a minimum-mode search that tested its curvature and order once but not its ends, and was mostly followed by relaxations across that mode and our own Newton steps along it. HSE06 and PBEsol each moved the atoms again, without strain. Each method has its own lattice and elastic constants, and its cutoff's middle is 570 eV in r²SCAN, 510 eV in HSE06 and 510 eV in PBEsol. Each relaxed cell was searched for lower electronic states. A strained one starts from the unstrained structure and magnetic order, so another form may come lower under strain. Dipoles come from the stress less the perfect supercell's, averaged over the defect's own symmetry. Charged formation energies have Kumagai and Oba's correction, with r²SCAN's static permittivity and its slope in the strain. Their dipoles take the band edge's own slope, in place of the program's estimated offset. A barrier is a plain difference of energies.", "known_error": "This kind missed its check against measurements. The main methods missed five measured migration volumes, all small, by 93% of their mean size on average. Only one was in a host with a gap, germanium, where r²SCAN has the right sign but over twice the size. No saddle's anisotropy was checked. A migration volume can depend on the supercell's size, mostly in oxides and Ge. In r²SCAN a larger supercell changed 13 of 77 migration volumes by over 10% and 0.5 Å³, with a median of 19% among those. Ten of them were among the 32 in oxides, and two among the five in Ge.", "definitions": "Strain and stress are positive in tension. The conventional cell's a lies along x and its b in the plane of x and y, and tensors are listed as xx, yy, zz, yz, xz and xy. The elastic dipole is minus the formation energy's slope in the strain, with the atoms' chemical potentials fixed. The relaxation volume is that energy's slope in the pressure, where 1 Å³ is 6.24 meV/GPa. It's the crystal's change of volume at a fixed number of sites. An atom's listed neighbours are only its nearest, and may leave out bonds that are over about a tenth longer. A charged defect's values depend on where its electrons go, and have the Fermi level tied to the valence band's top unless they name the conduction band. Where a strain splits either edge, dipoles and slopes take its mean. The barrier is the saddle's energy over the lowest form's, which needn't lie beside it, and leaves out the defect's formation. The migration dipole is the saddle's less the mean over the lowest form's orientations, and a positive migration volume means that pressure raises the barrier. Under biaxial strain the crystal is a film on the named plane with a free face, and under uniaxial stress a bar along the named direction with free sides, both by linear elasticity. Slopes are for the printed orientation under each equivalent plane or direction. The series takes at each sign the one that lowers the energy most, as if the defect could turn, and does so for the form and the saddle separately, so it gives the easiest copy of this hop, which needn't be enough for long-range travel. The barrier's slopes hold only while a strain splits the lowest form's orientations by less than kT.", "notes": ["This host's static permittivity grows quickly under tension, and its inverse is extrapolated linearly, so charged states' values there are less sure.", "This charge needn't be the stable one at a given Fermi level."], "host_crystal": {"space_group": "I4_1/amd", "a_b_c_Å": {"r²SCAN": [3.777, 3.777, 9.581], "HSE06": [3.759, 3.759, 9.586], "PBEsol": [3.77, 3.77, 9.553]}, "volume_per_atom_Å3": {"r²SCAN": 11.39, "HSE06": 11.29, "PBEsol": 11.31}, "bulk_modulus_GPa": {"r²SCAN": 189, "HSE06": 201, "PBEsol": 181}, "elastic_constants_in_r²SCAN_GPa": {"C11": 363, "C12": 159, "C13": 152, "C33": 209, "C44": 51, "C66": 65}, "band_gap_eV": {"r²SCAN": 2.52, "HSE06": 3.71, "PBEsol": 2.1}, "gap_under_pressure_meV_per_GPa": {"r²SCAN": -3.4, "HSE06": -1.3, "PBEsol": -7.5}}, "lowest_form": {"charge": 2, "net_spin_μB": 0, "structure_in_r²SCAN": {"point_group_within_0.1_Å": "-42m", "in_words": "One Be lies between the sites, with 4 O at 1.67 Å.", "nearest_atoms_Å": ["Be 0.00 0.00 0.00", "O 0.00 -1.61 -0.43", "O 0.00 1.61 -0.43", "O 1.61 0.00 0.43", "O -1.61 0.00 0.43"]}, "Bader_charges_and_volumes_in_r²SCAN": "Be +1.77 e and 1.5 Å³; the perfect host's O -1.19 e and 13.6 Å³; the perfect host's Ti +2.37 e and 6.9 Å³", "elastic_dipole_eV": {"r²SCAN": [3.9, 3.9, 6.9, 0.0, 0.0, 0.0], "HSE06": [3.9, 3.9, 6.8, 0.0, 0.0, 0.0], "PBEsol": [3.9, 3.9, 6.8, 0.0, 0.0, 0.0]}, "relaxation_volume_Å3": {"r²SCAN": 5.0, "HSE06": 4.5, "PBEsol": 5.2}, "relaxation_volume_with_the_Fermi_level_at_the_conduction_band_Å3": {"r²SCAN": 3.9, "HSE06": 4.1, "PBEsol": 2.8}}, "saddle": {"charge": 2, "net_spin_μB": 0, "structure_in_r²SCAN": {"point_group_within_0.1_Å": "1", "in_words": "One Be lies between the sites, with 4 O at 1.62 to 1.80 Å. The host's other largest moves are O by 0.31 Å.", "nearest_atoms_Å": ["Be 0.00 0.00 0.00", "O 0.40 0.77 1.37", "O 0.40 -0.86 -1.31", "O -1.30 0.88 -0.68", "O -1.32 -0.97 0.75"]}, "Bader_charges_and_volumes_in_r²SCAN": "Be +1.76 e and 1.5 Å³", "elastic_dipole_eV": {"r²SCAN": [11.6, 6.0, 3.5, -0.5, 0.0, 0.1], "HSE06": [11.1, 6.9, 4.0, -0.3, 0.0, 0.1], "PBEsol": [10.8, 5.1, 3.0, -0.5, 0.1, 0.1]}, "relaxation_volume_Å3": {"r²SCAN": 4.5, "HSE06": 4.8, "PBEsol": 4.0}, "relaxation_volume_with_the_Fermi_level_at_the_conduction_band_Å3": {"r²SCAN": 3.4, "HSE06": 4.3, "PBEsol": 1.6}}, "hop": {"largest_moves_between_its_ends": "Be by (0.0, -1.5, 1.8) Å", "barrier_eV": {"r²SCAN": 1.25, "HSE06": 1.27, "PBEsol": 1.14}, "migration_dipole_eV": {"r²SCAN": [7.7, 2.2, -3.4, -0.5, 0.0, 0.1], "HSE06": [7.3, 3.1, -2.8, -0.3, 0.0, 0.1], "PBEsol": [6.9, 1.2, -3.7, -0.5, 0.1, 0.1]}, "migration_volume_Å3": {"r²SCAN": -0.5, "HSE06": 0.3, "PBEsol": -1.3}, "slopes_of_the_barrier": {"meV_per_%_of_biaxial_strain": {"(0 0 1)": {"r²SCAN": -148, "HSE06": -142, "PBEsol": -138}}, "meV_per_%_of_strain_under_uniaxial_stress": {"[1 0 0]": {"r²SCAN": -93, "HSE06": -82, "PBEsol": -90}, "[0 1 0]": {"r²SCAN": -27, "HSE06": -31, "PBEsol": -24}}}, "classical_rates_with_an_assumed_prefactor_of_1e13_per_s": {"at_400_°C": {"log10_of_hops_per_s": {"r²SCAN": 3.7, "HSE06": 3.5, "PBEsol": 4.4}, "factor_at_1_GPa_of_pressure": {"r²SCAN": 1.1, "HSE06": 0.97, "PBEsol": 1.1}, "range_of_the_methods_in_decades": 1.0}}}, "agreement_of_the_methods": "Each of the defect's volumes and slopes has 3 methods. Of the 8 that aren't close to zero, they differ on the sign of 1 (the migration volume), and their range is a median 20% of the largest size.", "series_in_r²SCAN": {"hydrostatic_pressure": {"volume_change_%": [-1.5, 0.0, 1.5], "pressure_GPa": [2.9, 0.0, -2.78], "lowest_form": {"mean_distance_from_Be_to_its_4_nearest_O_Å": [1.665, 1.667, 1.67]}, "saddle": {"mean_distance_from_Be_to_its_4_nearest_O_Å": [1.689, 1.688, 1.686]}, "barrier_eV": [1.232, 1.246, 1.247]}, "biaxial_strain_on_(0 0 1)": {"strain_%": [-2.0, -1.0, 0.0, 1.0, 2.0], "stress_GPa": [-5.89, -2.97, 0.0, 3.04, 6.17], "volume_change_per_unit_strain": 0.54, "lowest_form": {"mean_distance_from_Be_to_its_4_nearest_O_Å": [1.641, 1.654, 1.667, 1.68, 1.693]}, "saddle": {"mean_distance_from_Be_to_its_4_nearest_O_Å": [1.679, 1.684, 1.688, 1.691, 1.691]}, "barrier_eV": [1.498, 1.385, 1.246, 1.089, 0.914]}, "uniaxial_stress_along_[1 0 0]_unless_another_is_named": {"strain_%": [-1.0, 0.0, 1.0], "stress_GPa": [-2.46, 0.0, 2.42], "volume_change_per_unit_strain": 0.22, "lowest_form": {"mean_distance_from_Be_to_its_4_nearest_O_Å": [1.662, 1.667, 1.672]}, "saddle": {"direction": ["[0 1 0]", null, "[1 0 0]"], "mean_distance_from_Be_to_its_4_nearest_O_Å": [1.69, 1.688, 1.692]}, "barrier_eV": [1.273, 1.246, 1.148]}}, "run_times": ["r²SCAN relaxation and search for lower states of the perfect supercell, in the DFT code (162 atoms): 199 s on 8 vCPUs (AMD EPYC).", "r²SCAN relaxation and search for lower states, in the DFT code (163 atoms): 369 s on 8 vCPUs (AMD EPYC 9755).", "r²SCAN relaxations and searches for lower states under strain of the perfect supercell, in the DFT code, 4 runs (162 atoms): 384 to 749 s each on 8 vCPUs (AMD EPYC).", "r²SCAN relaxations and searches for lower states under strain, in the DFT code (163 atoms): 2,756 s on 8 vCPUs (AMD EPYC 9755).", "r²SCAN saddle search and search for lower states, in the DFT code (163 atoms): 2,637 s on 8 vCPUs (Intel Xeon).", "r²SCAN saddle searches and searches for lower states under strain, in the DFT code (163 atoms): 2,810 s on 8 vCPUs (AMD EPYC 9755).", "HSE06 relaxation and search for lower states of the perfect supercell, in the DFT code (162 atoms): 39 s on one H200.", "HSE06 relaxation and search for lower states, in the DFT code (163 atoms): 36 s on one H100.", "HSE06 saddle search and search for lower states, in the DFT code (163 atoms): 36 s on one H100.", "PBEsol relaxation and search for lower states of the perfect supercell, in the DFT code (162 atoms): 100 s on 8 vCPUs (AMD EPYC).", "PBEsol relaxation and search for lower states, in the DFT code (163 atoms): 128 s on 8 vCPUs (AMD EPYC 9755).", "PBEsol saddle search and search for lower states, in the DFT code (163 atoms): 739 s on 8 vCPUs (AMD EPYC 9755)."]}